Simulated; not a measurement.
{"formula": "OsB2", "space_group": "Pmmn", "property": "relaxed structure and ground state", "method": {"name": "r²SCAN+rVV10", "program": "dft", "spin_orbit_shift_from": {"band gap": "r²SCAN+rVV10+SOC", "formation energy": "r²SCAN+rVV10+SOC"}, "in_general": "The crystal is relaxed with density functional theory in a plane-wave PAW code, using r²SCAN+rVV10, with spin. That is r²SCAN, a meta-GGA functional, with the nonlocal rVV10 term for dispersion forces. DFT starts from a learned potential's guess (PET-MAD or PET-OMat) where that lies near the starting structure, and from the starting structure too where the guess goes far. A few collinear magnetic orders are tried wherever a moment survives, and the relaxation keeps the starting symmetry unless such an order lowers it. All this is at 0 K, for perfectly ordered crystals, without zero-point energy, spin–orbit coupling or a Hubbard U."}, "structure": {"origin_choice": 2, "cell": {"a": 2.87, "b": 4.676, "c": 4.071}, "sites": [["Os", "2a", 0.25, 0.25, 0.1555], ["B", "4e", 0.25, 0.0558, 0.6387]], "relaxed_in": "r²SCAN+rVV10", "starting_structure": "a measured one from the Crystallography Open Database", "before_relaxation": {"space_group": "Pmmn", "origin_choice": 2, "cell": {"a": 2.872, "b": 4.684, "c": 4.076}, "sites": [["Os", "2a", 0.25, 0.25, 0.1535], ["B", "4e", 0.25, 0.058, 0.632]]}}, "values": {"volume_Å3_per_atom": 9.1, "density_g_per_cm3": 12.88, "formation_energy_eV_per_atom": -0.226, "cohesive_energy_eV_per_atom": 7.29, "band_gap_eV": 0.0, "formation_energy_with_spin_orbit_eV_per_atom": -0.208, "band_gap_with_spin_orbit_eV": 0.0, "magnetic_order": "none"}, "measured": ["Measured at an unlisted temperature: a = 2.872 Å, b = 4.684 Å and c = 4.076 Å (Acta Chemica Scandinavica, 1963; COD 1510804). The relaxed volume is 0.4% smaller. In the measured cell, the relaxed fractional coordinates put every atom within 0.03 Å of its measured place."], "notes_on_the_results": {"notes": ["Relaxed OsB₂: space group Pmmn, 6 atoms in the primitive cell, 9.10 Å³ per atom, 12.88 g/cm³", "Neighbours: Os has 8 B (2 at 2.17, 4 at 2.19 and 2 at 2.29 Å) and 6 Os (2 at 2.87 and 4 at 3.02 Å). B has 3 B (1 at 1.82 and 2 at 1.90 Å) and 4 Os (1 at 2.17, 2 at 2.19 and 1 at 2.29 Å).", "Formation energy: −0.226 eV per atom, from hcp Os (space group P6_3/mmc) and α-rhombohedral B (space group R-3m).", "Magnetism: no moments. No lower state came from starting with parallel spins.", "Band gap (r²SCAN+rVV10): none, so it is a metal. The density of states at the Fermi level, averaged over about 0.1 eV, is 0.18 per eV per atom.", "In r²SCAN+rVV10 it is a metal with spin–orbit coupling and without it. The coupling hardly changes the density of states at the Fermi level.", "In r²SCAN+rVV10 the coupling raises the formation energy by 0.018 eV per atom, to −0.208."]}, "run_times": {"this_calculation": ["r²SCAN+rVV10 single point, 5 runs (6 atoms): from 4 s (160 k-points, spin-polarised) to 6 s (560 k-points, spin-polarised, light settings) on 4 vCPUs (AMD EPYC), summing to 25 s.", "r²SCAN+rVV10 relaxation, 2 runs (6 atoms): 5 s (1,584 k-points, 4 steps) and 8 s (672 k-points, 6 steps) on 16 vCPUs.", "r²SCAN+rVV10 single point with band energies (6 atoms, 756 k-points, bands at 584 k-points): 6 s on 16 vCPUs (AMD EPYC).", "r²SCAN+rVV10 single point with density of states (6 atoms, 378 k-points, 3,024-point k-mesh for the density of states): 4 s on 16 vCPUs (AMD EPYC).", "r²SCAN+rVV10+SOC single point with density of states (6 atoms, 378 k-points, 3,024-point k-mesh for the density of states): 8 s on 16 vCPUs (AMD EPYC).", "Together these used 9.9 vCPU-minutes."]}}